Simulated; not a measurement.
{"formula": "Ti2SnP", "space_group": "R3m", "property": "orbital make-up of the electronic states", "method": {"name": "r²SCAN, with Löwdin's projections of the states", "program": "our DFT code", "known_error": "In our tests on 61 crystals, our DFT code and VASP agreed within 0.05 eV on a centre and 1 point on a share nine times in ten, but another choice of orbitals often changes a share by 10 to 60% of itself, and typically moves a centre by 0.1 eV, or by 0.3 for an early metal's d and 0.7 for a metal's p."}, "notes": ["Our DFT code projects the states on free atoms' orbitals, made orthogonal by Löwdin's method, and our own script averages over energy, so counts and shares are approximate.", "A shell's centre is the mean energy of the middle 80% of its filled states, over all its element's atoms, and its marks are the means around their 10% and 90% points. Its count includes its share of the bonds, so a formally empty shell has one too.", "Energies are from the Fermi level, and states are counted down to −17 eV. A shell may have gaps between its marks, so its centre is a mean and needn't be a level. Weight in a distant band can pull a mark far out, and the centre too.", "Densities of states are of both spins, and are converged to about 5%, except beside narrow peaks and in dips. Those at the Fermi level are averaged over about 0.1 eV, so beside a steep edge they take in its tail.", "The rest of the states lies in shells that aren't named, such as most elements' outer s, or in no orbital, as between the atoms. Most metals' empty p shells aren't projected on, so their neighbours' counts and shares take in part of that weight.", "These states are calculated without spin–orbit coupling, which would split Sn 5p.", "The remaining notes are on the crystal's structure and ground state.", "r²SCAN puts grey tin, the reference for Sn, about 0.1 eV per atom too far below white tin, the metal (against the real difference in Mehl et al., arXiv:2010.07168). So a metal's formation energy can be about 0.1 eV too high for each Sn atom, as our fit to measured intermetallics also finds, with a wide scatter. That changes its energy above the hull only where elemental Sn is a competing phase."], "structure": {"cell": {"a": 3.428, "c": 21.216}, "sites": [["Ti", "3a", 0, 0, 0], ["Ti", "3a", 0, 0, 0.2049], ["Sn", "3a", 0, 0, 0.4344], ["P", "3a", 0, 0, 0.6028]], "relaxed_in": "r²SCAN", "starting_structure": "a calculated one from the Alexandria database"}, "values": {"filled_shells": {"Ti 3d": {"electrons_per_atom": 3.1, "centre_eV": -2.2, "lower_mark_eV": -5.9, "upper_mark_eV": -0.3}, "Sn 5s": {"electrons_per_atom": 1.5, "centre_eV": -7.59, "lower_mark_eV": -9.7, "upper_mark_eV": -4.0}, "Sn 5p": {"electrons_per_atom": 2.8, "centre_eV": -2.94, "lower_mark_eV": -6.8, "upper_mark_eV": -1.1}, "P 3p": {"electrons_per_atom": 3.8, "centre_eV": -4.29, "lower_mark_eV": -5.8, "upper_mark_eV": -2.8}}, "states_at_the_fermi_level_per_eV_per_atom": 0.67, "mean_states_per_eV_per_atom_in_ranges_from_the_fermi_level": {"−1.5 to 0 eV": 0.53, "−0.3 to 0 eV": 0.56, "0 to 0.3 eV": 0.78, "0 to 1.5 eV": 1.03}, "shares_at_the_fermi_level_percent": {"Ti 3d": 86, "Sn 5p": 9, "P 3p": 1, "the rest": 4}, "states_at_the_fermi_level_per_eV_per_atom_of_its_element": {"Ti 3d": 1.15, "Sn 5s": 0.008, "Sn 5p": 0.24, "P 3p": 0.029}}, "ground_state": {"method": "r²SCAN", "program": "our DFT code", "energy_above_hull_meV_per_atom": 85, "magnetic_order": "none"}, "notes_on_the_results": {"notes": ["Within 1.5 eV of the Fermi level the density of states, per eV and atom and averaged over about 0.1 eV, is highest (2.10) at +1.35 eV. Within 1.5 eV of the Fermi level it is lowest (0.38) at −0.85 eV."]}, "run_times": {"this_property": ["Our DFT code, r²SCAN single point with density of states (4 atoms, 12×12×12 k-mesh, 22×22×22 k-mesh for the density of states): 21 s on 16 vCPUs (AMD EPYC)."]}}